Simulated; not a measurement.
{"formula": "MnZrTe3", "space_group": "P2_1/m", "property": "altermagnetism and spin splitting", "method": {"name": "r²SCAN+rVV10", "program": "dft", "known_error": "Its classing of a given order agreed with a second analysis for all 137 antiferromagnets in our tests, so it is as sure as the calculated order and structure."}, "notes": ["In the calculated order, spins are opposed in all of the Mn–Mn pairs at 3.82 Å and in none at 4.01 Å. The real crystal's pattern can be another.", "The values leave out spin–orbit coupling.", "The remaining notes are on the crystal's structure and ground state.", "The ground state's band edges weren't searched for again with spin–orbit coupling, so its gap with that may be too wide. The ground state's two gaps alone don't show whether spin–orbit coupling has inverted the bands.", "r²SCAN+rVV10 can choose the wrong magnetic order, or give one to a crystal that really has none."], "caution": "The crystal's structure or ground state is in some doubt; see the notes after the results.", "values": {"is_altermagnet": false, "largest_spin_moment_within_a_sphere_μB": 4.34}, "structure": {"cell": {"a": 8.147, "b": 4.012, "c": 8.221, "beta": 96.16}, "sites": [["Mn", "2e", 0.1325, 0.25, 0.1629], ["Zr", "2e", 0.6196, 0.25, 0.2661], ["Te", "2e", 0.1133, 0.25, 0.8137], ["Te", "2e", 0.3201, 0.25, 0.4683], ["Te", "2e", 0.6234, 0.25, 0.8926]], "relaxed_in": "r²SCAN+rVV10", "starting_structure": "a calculated one from the Alexandria database"}, "ground_state": {"method": "r²SCAN+rVV10", "program": "dft", "energy_above_hull_meV_per_atom": 86, "magnetic_order": "antiferromagnetic"}, "notes_on_the_results": {"notes": ["It isn't an altermagnet, since a translation takes one spin's atoms to the other's, which makes the two spins' bands the same at every k-point. None of the orders that were searched is one.", "The remaining notes are on the crystal's structure and ground state.", "Calculated moments can open a gap as narrow as this crystal's in one that is really a metal, as r²SCAN's do in TaSe₂, though a real gap may also be wider."]}}